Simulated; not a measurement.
{"formula": "SrPbAc2O6", "space_group": "R3", "property": "orbital make-up of the electronic states", "method": {"name": "r²SCAN, with Löwdin's projections of the states", "program": "our DFT code", "known_error": "In our tests on 61 crystals, our DFT code and VASP agreed within 0.05 eV on a centre and 1 point on a share nine times in ten, but another choice of orbitals often changes a share by 10 to 60% of itself, and typically moves a centre by 0.1 eV, or by 0.3 for an early metal's d and 0.7 for a metal's p."}, "notes": ["Our DFT code projects the states on free atoms' orbitals, made orthogonal by Löwdin's method, and our own script averages over energy, so counts and shares are approximate.", "A shell's centre is the mean energy of the middle 80% of its filled states, over all its element's atoms, and its marks are the means around their 10% and 90% points. Its count includes its share of the bonds, so a formally empty shell has one too.", "What a shell has below the lowest energy that is counted, as in the 2s bands of N, O and F, is left out, so its count can be short.", "Energies are from the valence-band top, and states are counted down to −12 eV, or −17 for Pb 6s. A shell may have gaps between its marks, so its centre is a mean and needn't be a level. Weight in a distant band can pull a mark far out, and the centre too.", "The shares of the highest filled and the lowest empty state are means over any states that are degenerate with them. Those within 0.3 eV can differ, since a flatter band nearby can outweigh that state.", "The rest of the states lies in shells that aren't named, such as most elements' outer s, or in no orbital, as between the atoms. At the lowest empty state it is so large that the named shells are a poor description. Most metals' empty p shells aren't projected on, so their neighbours' counts and shares take in part of that weight.", "The empty d shell of Sr is projected on for the shares, and not for the counts.", "The d shells of Sr and Ac are wide enough to take in part of the neighbours' states, so their weight in the filled states can be too high.", "The f shell of Ac is empty in the free atom, so its count is mixed in from other states, and its weight in the filled states depends much on the projection.", "These states are calculated without spin–orbit coupling, which would split Pb 6p.", "The remaining notes are on the crystal's structure and ground state.", "The gap in r²SCAN is typically 20 to 30% too narrow, by our tests."], "structure": {"cell": {"a": 6.215, "c": 15.392}, "sites": [["Sr", "3a", 0, 0, 0], ["Pb", "3a", 0, 0, 0.4925], ["Ac", "3a", 0, 0, 0.2693], ["Ac", "3a", 0, 0, 0.7681], ["O", "9b", 0.0594, 0.3353, 0.5591], ["O", "9b", 0.0746, 0.6901, 0.0647]], "relaxed_in": "r²SCAN", "starting_structure": "a calculated one from the Alexandria database"}, "values": {"filled_shells": {"Pb 6s": {"electrons_per_atom": 0.9, "centre_eV": -6.32, "lower_mark_eV": -6.8, "upper_mark_eV": -6.2}, "Pb 6p": {"electrons_per_atom": 0.9, "centre_eV": -2.78, "lower_mark_eV": -3.1, "upper_mark_eV": -2.1}, "Ac 6d": {"electrons_per_atom": 1.1, "centre_eV": -1.76, "lower_mark_eV": -3.6, "upper_mark_eV": -0.7}, "Ac 5f": {"electrons_per_atom": 0.4, "centre_eV": -1.32, "lower_mark_eV": -4.2, "upper_mark_eV": -0.3}, "O 2p": {"electrons_per_atom": 4.9, "centre_eV": -1.23, "lower_mark_eV": -3.0, "upper_mark_eV": -0.3}}, "shares_within_0.3_eV_of_the_valence_band_top_percent": {"O 2p": 91, "Ac 5f": 2, "Ac 6d": 1, "Sr 4d": 1, "the rest": 5}, "shares_within_0.3_eV_of_the_conduction_band_bottom_percent": {"O 2p": 34, "Pb 6s": 24, "Ac 6d": 5, "Ac 5f": 1, "Pb 6p": 1, "the rest": 35}, "shares_of_the_highest_filled_state_percent": {"O 2p": 92, "Ac 5f": 1, "Sr 4d": 1, "Ac 6d": 1, "the rest": 5}, "shares_of_the_lowest_empty_state_percent": {"O 2p": 31, "Pb 6s": 21, "Ac 6d": 4, "Ac 5f": 1, "Pb 6p": 1, "the rest": 43}}, "ground_state": {"method": "r²SCAN", "program": "our DFT code", "energy_above_hull_meV_per_atom": 49, "magnetic_order": "none"}, "run_times": {"this_property": ["Our DFT code, r²SCAN single point with density of states, 2 runs (10 atoms, 5×5×5 k-mesh, 11×11×11 k-mesh for the density of states): 40 to 70 s each on 16 vCPUs (Intel Xeon).", "Of these, the runs added for the analysis of the shells (methods run: r²SCAN) used 19 vCPU-minutes.", "Of these, the runs added for the analysis of the band edges (methods run: r²SCAN) used 11 vCPU-minutes.", "A calculation may also rest on runs that weren't added for it."]}}